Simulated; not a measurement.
{"property": "core-level binding energies and their shifts (XPS)", "molecule": "HtBu-amd", "molecule_name": "N,N'-di-tert-butylacetamidine", "structure_from": "One conformer of a single free molecule, which r²SCAN+rVV10 in our DFT code relaxed from the learned potential OrbMol's. Some such vapours are largely dimers, and some of these compounds may never have been made.", "definition": "A binding energy is the energy that takes one electron out of that atom's core shell, with the other electrons relaxed and the nuclei held, as in the main line of an X-ray photoelectron spectrum (XPS). It counts from the vacuum level. A shift is this line less the other, so that a positive one is a higher binding energy. Its initial-state part is the change in the depth of the shell's Kohn–Sham level without a hole, and its final-state part is the rest, which is negative where the hole is better screened. Satellites, multiplets and vibrations are left out.", "method": "Plane-wave PAW DFT in VASP 6.6.1, in r²SCAN, HSE06, RPBE and PBEsol, all on that one structure, with a cutoff of 450 eV, real-space projectors, Gaussian smearing of 0.05 eV and a cube 19 Å wide, with the Coulomb kernel cut off. The PAW files are C, N_GW and H. Each energy is the difference of two self-consistent total energies, with and without the hole (ΔSCF). The hole is spherical and has no spin, and the rest of the core is frozen. The runs have no spin. The electron leaves the molecule. With a hole the bands' fillings are held, with few or no empty bands, so VASP's warnings of too few bands and of their order are expected. The energy is minimised until a step gains under 3 meV, or for at most 40 steps (twice, if those still gain over 30), in PBEsol from the ground state's orbitals, and then in each other functional from the last one's. That aims at the state which grows out of the ground state, though where the hole pulls an empty level down, electrons can drift into it. Charges are Bader's, from critic2, and count the hole's own. They're only a rough guide to a shift, since a hole makes its atom's basin swell, and the border between two atoms of one element moves easily.", "scale": "The calculation gives only differences, so each functional is made to match one measured line of each element, which no shift depends on: C 1s at 290.84 eV in CH4 gas (as given by Wang and Chong, 2025); N 1s at 405.52 eV in NH3 gas (as given by Jana and Herbert, 2023).", "known_errors": "Our lab check was on free molecules. r²SCAN missed 90 measured shifts between two gases or two atoms of one by 0.14 eV on average, or 7% of their mean size (HSE06 by 0.16 eV, RPBE by 0.21 eV and PBEsol by 0.17 eV), and by 0.8 at most, and had the right sign in 86 of the 86 of 0.2 eV or more. That met our own marks. On the molecules by which we chose the PAW files, r²SCAN's shifts differed on average from those of all-electron PySCF, whose whole core relaxes, by 0.05 eV for C (1%; 10 molecules; 0.03 eV in the final-state part alone) and 0.04 eV for N (1%; 8 molecules; 0.02 eV in the final-state part alone). A line also depends on its structure: bonds 0.02 Å shorter moved one molecule's Hf 4f by 0.22 eV.", "lines": [{"line": "C 1s", "atom": "C1", "which_is": "C bonded to 3 H and C", "atoms_like_it_with_itself": 1, "bond_lengths_ang": {"H": [1.08, 1.09, 1.09], "C": [1.52]}, "binding_energy_eV": {"r²SCAN": 290.59, "HSE06": 290.64, "RPBE": 290.5, "PBEsol": 290.6}, "shifts": [{"from": "free CH4's C bonded to 4 H", "eV": {"r²SCAN": -0.25, "HSE06": -0.2, "RPBE": -0.34, "PBEsol": -0.24}, "initial-state_part_in_r²SCAN_eV": 0.64, "final-state_part_in_r²SCAN_eV": -0.89}], "in_r²SCAN": {"bader_charge_without_and_with_the_hole_e": [-0.06, -1.12]}}, {"line": "C 1s", "atom": "C2", "which_is": "C bonded to 2 N and C", "atoms_like_it_with_itself": 1, "bond_lengths_ang": {"N": [1.28, 1.37], "C": [1.52]}, "binding_energy_eV": {"r²SCAN": 291.88, "HSE06": 292.03, "RPBE": 291.65, "PBEsol": 291.87}, "shifts": [{"from": "free CH4's C bonded to 4 H", "eV": {"r²SCAN": 1.04, "HSE06": 1.19, "RPBE": 0.81, "PBEsol": 1.03}, "initial-state_part_in_r²SCAN_eV": 2.32, "final-state_part_in_r²SCAN_eV": -1.28}], "in_r²SCAN": {"bader_charge_without_and_with_the_hole_e": [1.25, -0.16]}}, {"line": "N 1s", "atom": "N3", "which_is": "N bonded to 2 C", "atoms_like_it_with_itself": 1, "bond_lengths_ang": {"C": [1.28, 1.46]}, "binding_energy_eV": {"r²SCAN": 402.55, "HSE06": 402.58, "RPBE": 402.47, "PBEsol": 402.72}, "shifts": [{"from": "free NH3's N bonded to 3 H", "eV": {"r²SCAN": -2.97, "HSE06": -2.94, "RPBE": -3.05, "PBEsol": -2.8}, "initial-state_part_in_r²SCAN_eV": -0.86, "final-state_part_in_r²SCAN_eV": -2.11}], "in_r²SCAN": {"bader_charge_without_and_with_the_hole_e": [-1.3, -1.18]}}, {"line": "C 1s", "atom": "C4", "which_is": "C bonded to N and 3 C", "atoms_like_it_with_itself": 1, "bond_lengths_ang": {"N": [1.46], "C": [1.53, 1.53, 1.54]}, "binding_energy_eV": {"r²SCAN": 290.92, "HSE06": 291.0, "RPBE": 290.85, "PBEsol": 291.05}, "shifts": [{"from": "free CH4's C bonded to 4 H", "eV": {"r²SCAN": 0.08, "HSE06": 0.16, "RPBE": 0.01, "PBEsol": 0.21}, "initial-state_part_in_r²SCAN_eV": 1.39, "final-state_part_in_r²SCAN_eV": -1.31}], "in_r²SCAN": {"bader_charge_without_and_with_the_hole_e": [0.45, -0.67]}}, {"line": "C 1s", "atom": "C5", "which_is": "C bonded to 3 H and C", "atoms_like_it_with_itself": 3, "bond_lengths_ang": {"H": [1.09, 1.09, 1.09], "C": [1.53]}, "binding_energy_eV": {"r²SCAN": 289.9, "HSE06": 289.93, "RPBE": 289.86, "PBEsol": 289.95}, "shifts": [{"from": "free CH4's C bonded to 4 H", "eV": {"r²SCAN": -0.94, "HSE06": -0.91, "RPBE": -0.98, "PBEsol": -0.89}, "initial-state_part_in_r²SCAN_eV": 0.0, "final-state_part_in_r²SCAN_eV": -0.94}], "in_r²SCAN": {"bader_charge_without_and_with_the_hole_e": [-0.02, -1.11], "range_of_the_like_atoms'_initial-state_shifts_from_this_one_eV": [-0.25, 0.0]}}, {"line": "N 1s", "atom": "N6", "which_is": "N bonded to H and 2 C", "atoms_like_it_with_itself": 1, "bond_lengths_ang": {"H": [1.0], "C": [1.37, 1.47]}, "binding_energy_eV": {"r²SCAN": 404.53, "HSE06": 404.52, "RPBE": 404.44, "PBEsol": 404.62}, "shifts": [{"from": "free NH3's N bonded to 3 H", "eV": {"r²SCAN": -0.99, "HSE06": -1.0, "RPBE": -1.08, "PBEsol": -0.9}, "initial-state_part_in_r²SCAN_eV": 0.78, "final-state_part_in_r²SCAN_eV": -1.77}], "in_r²SCAN": {"bader_charge_without_and_with_the_hole_e": [-1.27, -1.2]}}, {"line": "C 1s", "atom": "C7", "which_is": "C bonded to N and 3 C", "atoms_like_it_with_itself": 1, "bond_lengths_ang": {"N": [1.47], "C": [1.53, 1.53, 1.53]}, "binding_energy_eV": {"r²SCAN": 291.44, "HSE06": 291.5, "RPBE": 291.37, "PBEsol": 291.55}, "shifts": [{"from": "free CH4's C bonded to 4 H", "eV": {"r²SCAN": 0.6, "HSE06": 0.66, "RPBE": 0.53, "PBEsol": 0.71}, "initial-state_part_in_r²SCAN_eV": 1.8, "final-state_part_in_r²SCAN_eV": -1.2}], "in_r²SCAN": {"bader_charge_without_and_with_the_hole_e": [0.42, -0.67]}}, {"line": "C 1s", "atom": "C8", "which_is": "C bonded to 3 H and C", "atoms_like_it_with_itself": 2, "bond_lengths_ang": {"H": [1.09, 1.09, 1.09], "C": [1.53]}, "binding_energy_eV": {"r²SCAN": 289.82, "HSE06": 289.83, "RPBE": 289.79, "PBEsol": 289.85}, "shifts": [{"from": "free CH4's C bonded to 4 H", "eV": {"r²SCAN": -1.02, "HSE06": -1.01, "RPBE": -1.05, "PBEsol": -0.99}, "initial-state_part_in_r²SCAN_eV": -0.15, "final-state_part_in_r²SCAN_eV": -0.87}], "in_r²SCAN": {"bader_charge_without_and_with_the_hole_e": [0.0, -1.09]}}, {"line": "C 1s", "atom": "C9", "which_is": "C bonded to 3 H and C", "atoms_like_it_with_itself": 1, "bond_lengths_ang": {"H": [1.09, 1.09, 1.09], "C": [1.53]}, "binding_energy_eV": {"r²SCAN": 290.41, "HSE06": 290.42, "RPBE": 290.37, "PBEsol": 290.44}, "shifts": [{"from": "free CH4's C bonded to 4 H", "eV": {"r²SCAN": -0.43, "HSE06": -0.42, "RPBE": -0.47, "PBEsol": -0.4}, "initial-state_part_in_r²SCAN_eV": 0.37, "final-state_part_in_r²SCAN_eV": -0.8}], "in_r²SCAN": {"bader_charge_without_and_with_the_hole_e": [0.02, -1.13]}}], "agreement_of_the_functionals": {"shifts_whose_sign_they_agree_on": 8, "shifts_whose_sign_they_disagree_on": 0, "other_shifts_within_0.1_eV_of_zero_in_one_or_more": 1, "their_mean_span": "0.17 eV, or 19% of the shifts' mean size"}, "structure": {"about": "In Å. The atoms with lines are numbered.", "atoms": ["C1 0.00 0.00 0.00", "C2 -0.51 -1.07 0.94", "N3 0.15 -1.92 1.63", "C4 1.61 -2.02 1.67", "C5 2.21 -0.87 2.48", "N6 -1.88 -1.07 1.01", "C7 -2.74 -2.05 1.69", "C8 -2.51 -2.00 3.20", "C9 -4.18 -1.63 1.38", "C 1.90 -3.33 2.42", "C 2.28 -2.12 0.29", "C -2.50 -3.46 1.16", "H 0.95 0.40 0.33", "H -0.71 0.83 -0.07", "H 0.14 -0.42 -1.00", "H 1.49 -4.18 1.86", "H 1.42 -3.31 3.40", "H 2.97 -3.48 2.55", "H 2.28 -1.18 -0.25", "H 1.76 -2.87 -0.32", "H 3.31 -2.44 0.40", "H 2.06 0.10 2.00", "H 3.29 -1.01 2.62", "H 1.74 -0.83 3.47", "H -2.35 -0.45 0.37", "H -4.37 -1.66 0.30", "H -4.88 -2.31 1.86", "H -4.37 -0.62 1.75", "H -1.47 -3.77 1.35", "H -2.68 -3.50 0.08", "H -3.17 -4.17 1.65", "H -1.49 -2.28 3.43", "H -3.20 -2.69 3.70", "H -2.70 -1.00 3.58"]}, "run_times": ["the ground state of a molecule in VASP, in PBEsol and then RPBE and then r²SCAN and then HSE06 (34 atoms): 540 s on 16 vCPUs (AMD EPYC).", "a core hole of a molecule in VASP, in PBEsol and then RPBE and then r²SCAN and then HSE06, 9 runs (34 atoms): 234 to 439 s each on 16 vCPUs (AMD EPYC, Intel Xeon)."]}